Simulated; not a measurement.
{"formula": "BaAg5In7", "space_group": "Imm2", "property": "relaxed structure and formation energy", "method": {"name": "r²SCAN", "program": "dft", "known_error": "On alloys and other crystals with few anions or none in our tests, it missed measured formation enthalpies by 0.05 eV per atom and volumes by 1.5% on average. Its competing phases and elements may have used any of our builds. Put on one zero, their energies agreed within 0.13 meV per atom in nine of ten, but about one magnetic run in fifty ended in another state."}, "notes": ["A learned potential took the relaxation's first steps, and DFT finished it. No distortion of lower symmetry was looked for, except any that an order of spins or orbitals brings, so the crystal may be unstable against one.", "The hull is built from a list of measured and predicted phases of these elements, in the same method. Most of those were relaxed by a learned potential and then loosely by DFT, which in a few left the potential's cell as it was.", "In our tests the cohesive energies of 22 transition metals missed by 0.4 eV per atom on average, and a compound carries its elements' errors in proportion.", "The states at the Fermi level are averaged over about 0.1 eV.", "A label such as Ag1 counts that element's sites, in the structure's order.", "The formation energy is relative to bcc Ba, fcc Ag and tetragonal In.", "Our list of phases has no other structure of this formula, so none was compared."], "structure": {"cell": {"a": 5.878, "b": 10.063, "c": 9.997}, "sites": [["Ba", "2a", 0, 0, 0], ["Ag", "2b", 0, 0.5, 0.2757], ["Ag", "8e", 0.2482, 0.2471, 0.7485], ["In", "2a", 0, 0, 0.351], ["In", "2a", 0, 0, 0.6515], ["In", "2b", 0, 0.5, 0.7289], ["In", "4d", 0, 0.288, 0.4932], ["In", "4d", 0, 0.3495, 0.0085]], "relaxed_in": "r²SCAN", "before_relaxation": {"source": "a calculated one from the Alexandria database", "space_group": "Imm2", "cell": {"a": 5.88, "b": 10.241, "c": 10.127}, "sites": [["Ba", "2a", 0, 0, 0], ["Ag", "2b", 0, 0.5, 0.2776], ["Ag", "8e", 0.2487, 0.2478, 0.7477], ["In", "2a", 0, 0, 0.3528], ["In", "2a", 0, 0, 0.6525], ["In", "2b", 0, 0.5, 0.7277], ["In", "4d", 0, 0.2897, 0.4925], ["In", "4d", 0, 0.3498, 0.0079]]}}, "values": {"formation_energy_eV_per_atom": -0.21, "energy_above_hull_meV_per_atom": 26, "cohesive_energy_eV_per_atom": 2.76, "band_gap_eV": 0.0, "states_at_fermi_level_per_eV_per_atom": 0.3, "unenhanced_sommerfeld_coefficient_mJ_per_K2_per_mol_of_atoms": 0.72, "density_g_per_cm3": 8.31, "volume_Å3_per_atom": 22.74, "magnetic_order": "none", "dimensions_of_bonding": 3, "is_polar": true, "nearest_neighbours_Å": {"Ag–In": 2.88, "Ag–Ag": 2.91, "In–In": 3.0, "Ba–In": 3.48}, "neighbours": {"Ba": "10 In at 3.48 to 3.72 Å and 10 Ag (2 at 3.70, 4 at 3.83 and 4 at 3.85 Å)", "Ag1": "4 Ag at 2.91 Å, 6 In (2 at 3.05, 2 at 3.07 and 2 at 3.19 Å) and 2 Ba at 3.70 Å [distorted icosahedron]", "Ag2": "7 In at 2.88 to 3.15 Å, 3 Ag (1 at 2.91, 1 at 2.92 and 1 at 2.96 Å) and 2 Ba at 3.83 and 3.85 Å [icosahedron]", "In1": "9 In (5 at 3.00 to 3.23 and 4 at 3.66 Å), 4 Ag at 3.12 Å and 1 Ba at 3.51 Å", "In2": "7 In (1 at 3.00, 2 at 3.30 and 4 at 3.60 Å), 6 Ag (4 at 3.04 and 2 at 3.19 Å) and 1 Ba at 3.48 Å", "In3": "4 Ag at 2.94 Å, 6 In at 3.18 Å and 2 Ba at 3.72 Å [distorted icosahedron]", "In4": "5 Ag (2 at 2.88, 2 at 2.97 and 1 at 3.05 Å), 5 In at 3.18 to 3.30 Å and 2 Ba at 3.63 Å [distorted icosahedron]", "In5": "5 Ag (2 at 2.98, 1 at 3.07 and 2 at 3.15 Å), 8 In at 3.03 to 3.66 Å and 1 Ba at 3.52 Å"}, "lowest_mixture_of_other_formulas": [{"formula": "BaAgIn6", "space_group": "P4/mmm", "share_of_atoms": 0.492, "formation_energy_eV_per_atom": -0.352, "structure_is_from": "Alexandria"}, {"formula": "Ag3In", "space_group": "Pmmn", "share_of_atoms": 0.431, "formation_energy_eV_per_atom": -0.054, "structure_is_by_analogy": true}, {"formula": "BaIn4", "space_group": "I4/mmm", "share_of_atoms": 0.077, "formation_energy_eV_per_atom": -0.513, "structure_is_from": "the Materials Project"}], "energy_above_that_mixture_meV_per_atom": 26}, "notes_on_the_results": {"notes": ["The relaxed crystal is itself among the listed phases, one from Alexandria.", "No lower state came from starting with parallel spins."]}, "run_times": {"relaxation_and_ground_state": ["The learned potential PET-MAD, first guess at the structure, which DFT may not use (13 atoms): 10 s on 4 vCPUs (Intel Xeon).", "r²SCAN single point, 4 runs (13 atoms): from 17 s (108 k-points, light settings) to 33 s (108 k-points, spin-polarised, light settings) on 4 vCPUs (AMD EPYC), summing to 1.7 min.", "r²SCAN single point (13 atoms, 320 k-points): 15 s on 16 vCPUs (AMD EPYC).", "r²SCAN relaxation, 2 runs (13 atoms, 4 steps): 16 s (144 k-points) and 24 s (320 k-points) on 16 vCPUs (AMD EPYC).", "r²SCAN single point with band energies (13 atoms, 160 k-points, bands at 136 k-points): 35 s on 16 vCPUs (AMD EPYC).", "Together these used 32 vCPU-minutes."]}}